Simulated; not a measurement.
{"formula": "Cu2ZnSiTeS3", "space_group": "Cm", "property": "point defect", "of": {"defect": "N on S's site", "site": ["S", "2a", 0.8618, 0, 0.7052]}, "method": {"name": "r²SCAN supercell at one k-point, searched from several starting structures in PBEsol, corrected for its size, and set against HSE06's band edges", "program": "VASP 6.6.1, with our DFT code for the band edges and the permittivity, and pydefect 0.10.1 for the correction", "known_error": "Twenty-four acceptors' levels were 0.26 eV from measured ones on average, and mostly too deep; formation energies were 0.5 eV off for Schottky and Frenkel pairs, nearly all in halides, and a like calculation of neutral oxygen vacancies was 0.8 eV off."}, "notes": ["Only the nearest neighbours are listed, so longer bonds may be left out.", "The remaining notes are on the crystal's structure and ground state.", "r²SCAN puts Cu's and Ag's filled d levels too high, so such a compound's gap is typically 0.6 to 1.1 eV too narrow, and can close."], "caution": "Some of these results are doubtful; see the notes after them.", "values": {"host_band_gap_eV": 1.85, "stable_charges": [0, -1], "further_charges_may_be_stable": true, "transition_levels": [{"charges": "0/-1", "above_valence_band_eV": null, "below_conduction_band_eV": null}], "formation_energy_with_fermi_level_at_valence_band_top_eV": {"0": null, "-1": 3.06}, "formation_energy_with_fermi_level_in_mid_gap_eV": 2.13, "growth_for_these_energies": {"favours_the_defect": "most", "chemical_potentials_from_elements_at_0_K_eV": {"N": -2.11, "S": -1.05}, "in_equilibrium_with": ["the phases into which the crystal would decompose, in its place", "solid Cu₄Si from our own calculations", "solid SiS₂ from the Materials Project", "solid ZnTe from the Materials Project", "solid Cu₃SiTe₄ from Alexandria", "solid Cu₂ZnSiS₄ from the Materials Project", "solid Si₃N₄ from the Materials Project"]}, "unpaired_electrons": {"0": 1, "-1": 0}}, "structure": {"cell": {"a": 7.723, "b": 7.565, "c": 6.612, "beta": 124.77}, "sites": [["Cu", "4b", 0, 0.2187, 0], ["Zn", "2a", 0.4912, 0, 0.46], ["Si", "2a", 0.9632, 0, 0.4617], ["Te", "2a", 0.3554, 0, 0.7403], ["S", "2a", 0.8618, 0, 0.7052], ["S", "4b", 0.3581, 0.2681, 0.2246]], "relaxed_in": "r²SCAN", "starting_structure": "a calculated one from the Open Quantum Materials Database"}, "ground_state": {"method": "r²SCAN", "program": "our DFT code", "energy_above_hull_meV_per_atom": 50, "magnetic_order": "none"}, "notes_on_the_results": {"notes": ["Charges from +1 to −1 were calculated, in a supercell of 48 atoms whose images lie 10.1 Å apart. There, at one mean-value k-point, away from Γ, VASP relaxed ten defect structures with PBEsol, and then, with r²SCAN, the best at each charge that the defect held. A relaxation stops, often at its first step in the second functional, once it is predicted to gain under 4 meV more in the first or 8 meV in the second, and that gain is counted. One that runs out of steps may have up to 50 meV left. The size correction (after Kumagai and Oba) uses a static permittivity of 9.5 to 10.7 by axis. Of two sites it is on the one that is lowest at a charge of −1, by 0.20 eV in PBEsol. Its other charges were started only there, and on another site its levels may differ.", "Aligned by the mean electrostatic potential, HSE06's valence-band top lies 0.56 eV below r²SCAN's, and its conduction-band bottom 0.11 eV above r²SCAN's, whose gap is 1.18 eV with the supercell's settings. These values leave out spin–orbit coupling, which hardly changes the ground state's gap. Unless it is said below, a deep level stays put while those edges move, so its depth changes by that edge's shift.", "At a charge of 0 the hole has a wide orbital made of the band's own states, so that hole's energy is counted from the valence-band top, and moves with it from r²SCAN to HSE06. It isn't clear whether one of its orbitals shifts with a band edge from r²SCAN to HSE06, which leaves its acceptor level (between 0.38 and 0.93 eV above the valence-band top) unsettled.", "At a charge of −1, it has 1 Si at 1.68 Å, 1 Zn at 1.96 Å and 2 Cu at 2.01 Å, where S had 1 Si at 2.16 Å, 2 Cu at 2.30 Å and 1 Zn at 2.35 Å. At a charge of 0, with one unpaired electron and 50% of the atoms' spin on two Cu and one N, it has 1 Si at 1.70 Å, 2 Cu at 1.95 Å and 1 Zn at 2.00 Å, where S had 1 Si at 2.16 Å, 2 Cu at 2.30 Å and 1 Zn at 2.35 Å, and lies 0.3 Å off the site, and 2 Cu atoms have moved 0.8 Å towards the defect's site.", "These energies put the crystal 50 meV per atom above its competing phases of other formulas, so it is taken as level with them, which narrows the chemical potentials' range or fixes them.", "At a charge of 0 the defect can capture an electron from the conduction-band bottom, which frees 1.47 eV. Its luminescence isn't settled, since its level (0/−1) turns on whether one of its orbitals moves with a band edge, which is in doubt, so these numbers are only for information. The atoms then move, by 5.7 amu^½ Å in mass-weighted distance, and give 0.10 eV to phonons, so the emission peaks at 1.37 eV. Of that relaxation, 0.07 eV is the correction for the cell's size, mostly for the ions' polarisation beyond it. The motion and its forces are only those within the cell. They relax too little within the cell for the phonons' energy to be told from noise, but by a classical estimate the band is 0.17 eV wide at half its height at 300 K. As it came, that energy is 71 meV, for a Huang–Rhys factor of 1.4, which is only for information. The two states' parabolas cross 4.6 eV up, which is the classical barrier to capture without light. Any error in HSE06's gap passes into these energies.", "These numbers aren't settled, and are only for information. With the Fermi level at the valence-band top, the formation energy came out at 2.68 eV at a charge of 0. Counted from the valence-band top, the runs put the level (0/−1) at 0.38 eV.", "With the Fermi level at the valence-band top, the formation energy is 2.84 eV at a charge of +1. By these runs that charge is never stable, and in a larger cell the defect may not keep it.", "N₂ is taken as no richer than at 1000 K and 1 bar, and all else is at 0 K. No growth is in equilibrium with so unstable a crystal. Its own atoms' chemical potentials are on average 0.05 eV higher than those that are used, and one element's may be many times that, which would shift the formation energies, but not the levels."]}, "run_times": {"this_property": ["Our DFT code, r²SCAN single point (8 atoms, 60 k-points): 8 s on 4 vCPUs (AMD EPYC).", "Our DFT code, HSE06 single point with band energies (8 atoms, 100 k-points, bands at 3 k-points): 75 s on 16 vCPUs (AMD EPYC).", "Our DFT code, r²SCAN single point with band energies (8 atoms, 128 k-points, bands at 4 k-points): 14 s on 4 vCPUs (AMD EPYC).", "Our DFT code, r²SCAN DFPT Γ-point phonons, permittivity and Born charges with their ground state (8 atoms, 128 k-points, further k-points of its own for the field's response): 55 s on 16 vCPUs (AMD EPYC).", "pydefect, finite-size charge corrections, 11 runs: 2 to 3 s each on 4 vCPUs, summing to 23 s.", "Its runs, timed or not, include those on the perfect crystal, and any on an element, but not those behind its hull of competing phases."]}}